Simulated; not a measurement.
{"formula": "Ba3GeTe4", "space_group": "Pmn2_1", "property": "orbital make-up of the electronic states", "method": {"name": "r²SCAN+rVV10, with Löwdin's projections of the states", "program": "our DFT code", "known_error": "In our tests on 61 crystals, our DFT code and VASP agreed within 0.05 eV on a centre and 1 point on a share nine times in ten, but another choice of orbitals often changes a share by 10 to 60% of itself, and typically moves a centre by 0.1 eV, or by 0.3 for an early metal's d and 0.7 for a metal's p."}, "notes": ["Our DFT code projects the states on free atoms' orbitals, made orthogonal by Löwdin's method, and our own script averages over energy, so counts and shares are approximate.", "A shell's centre is the mean energy of the middle 80% of its filled states, over all its element's atoms, and its marks are the means around their 10% and 90% points. Its count includes its share of the bonds, so a formally empty shell has one too.", "Energies are from the valence-band top, and states are counted down to −17 eV. A shell may have gaps between its marks, so its centre is a mean and needn't be a level. Weight in a distant band can pull a mark far out, and the centre too.", "The shares of the highest filled and the lowest empty state are means over any states that are degenerate with them. Those within 0.3 eV can differ, since a flatter band nearby can outweigh that state.", "The rest of the states lies in shells that aren't named, such as most elements' outer s, or in no orbital, as between the atoms. Most metals' empty p shells aren't projected on, so their neighbours' counts and shares take in part of that weight.", "The empty d shell of Ba is projected on for the shares, and not for the counts.", "The d shell of Ba is wide enough to take in part of the neighbours' states, so its weight in the filled states can be too high.", "These states are calculated without spin–orbit coupling, which would split Ba 5p and Te 5p.", "The remaining notes are on the crystal's structure and ground state.", "The gap in r²SCAN+rVV10 is typically 20 to 30% too narrow, by our tests.", "With spin–orbit coupling a gap in r²SCAN+rVV10 is usually too narrow, so it needn't be nearer the real one than the gap without."], "values": {"filled_shells": {"Ba 5p": {"electrons_per_atom": 6.0, "centre_eV": -12.72, "lower_mark_eV": -13.0, "upper_mark_eV": -12.1}, "Ge 4s": {"electrons_per_atom": 1.9, "centre_eV": -6.71, "lower_mark_eV": -10.5, "upper_mark_eV": -0.9}, "Ge 4p": {"electrons_per_atom": 2.1, "centre_eV": null, "lower_mark_eV": null, "upper_mark_eV": -0.8}, "Te 5s": {"electrons_per_atom": 1.8, "centre_eV": -9.75, "lower_mark_eV": -11.1, "upper_mark_eV": -8.6}, "Te 5p": {"electrons_per_atom": 5.1, "centre_eV": -1.24, "lower_mark_eV": -2.7, "upper_mark_eV": -0.4}}, "shares_within_0.3_eV_of_the_valence_band_top_percent": {"Te 5p": 69, "Ge 4s": 11, "Ba 5d": 11, "Ge 4p": 7, "the rest": 2}, "shares_within_0.3_eV_of_the_conduction_band_bottom_percent": {"Ge 4p": 43, "Ba 5d": 36, "Te 5p": 9, "Te 5s": 3, "Ge 4s": 2, "the rest": 7}, "shares_of_the_highest_filled_state_percent": {"Te 5p": 84, "Ge 4s": 7, "Ge 4p": 4, "Ba 5d": 2, "the rest": 3}, "shares_of_the_lowest_empty_state_percent": {"Ge 4p": 58, "Ba 5d": 20, "Te 5p": 9, "Te 5s": 4, "Ge 4s": 3, "the rest": 7}}, "structure": {"cell": {"a": 13.615, "b": 6.938, "c": 6.938}, "sites": [["Ba", "2a", 0, 0.2459, 0], ["Ba", "4b", 0.25, 0.2478, 0.4992], ["Ge", "2a", 0, 0.7897, 0.4559], ["Te", "2a", 0, 0.1851, 0.4959], ["Te", "2a", 0, 0.7506, 0.0604], ["Te", "4b", 0.2376, 0.7482, 0.4983]], "relaxed_in": "r²SCAN+rVV10", "starting_structure": "a calculated one from the Alexandria database"}, "ground_state": {"method": "r²SCAN+rVV10", "program": "our DFT code", "energy_above_hull_meV_per_atom": 91, "magnetic_order": "none"}, "notes_on_the_results": {"notes": ["Part of Ge 4p lies far down, among the s bands, which pull its lower mark down to −7.9 eV, and can pull its centre too, which comes out at −2.45 eV, so neither is given as a value.", "The highest energy at which Ba 5p holds most of the states is −12.45 eV, and the next band begins 1.65 eV above that."]}, "run_times": {"this_property": ["Our DFT code, r²SCAN+rVV10 single point with density of states, 2 runs (16 atoms, 48 k-points, 256-point k-mesh for the density of states): 98 s to 1.7 min each on 16 vCPUs (AMD EPYC).", "Of these, the runs added for the analysis of the shells (methods run: r²SCAN+rVV10) used 26 vCPU-minutes.", "Of these, the runs added for the analysis of the band edges (methods run: r²SCAN+rVV10) used 27 vCPU-minutes.", "A calculation may also rest on runs that weren't added for it."]}}